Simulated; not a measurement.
{"material": "amorphous SiO₂/largely crystalline HfO₂ with an oxide layer of 75% Ba and 25% Mg", "family": "dipole layers between amorphous silica and largely crystalline hafnia", "design": {"dopant": "Ba", "codopant": "Mg", "share": 25}, "added_cations_1e14_per_cm2": {"Ba": 5.44, "Mg": 1.81}, "method": "Learned potentials made this structure. NEP89 quenched the two films, and PET-MAD relaxed them, and then, with every mass set to 25 u, melted the middle of the stack at 5000 K, held it at 3200 K for 4.5 ps, cooled it to 1400 K in 9 ps and then to 100 K, and relaxed it. r²SCAN at 500 eV (PAW, Γ point, dipole correction) then relaxed it for up to 12 steps, towards 0.12 eV/Å. Atoms tagged 0 stayed where the potentials put them, and those tagged 2 moved as one body. The undoped stacks' and crystalline oxides' values were calculated beforehand in the DFT code, with the same PAW files. A threshold shift is the vacuum step of a blank, which is the same stack with a layer of HfO₂, less this stack's.", "check_against_measurements": "This method missed its check: for six elements, differences between mean shifts were 0.32 V off, where 0.25 was allowed and predicting no change gives 0.44. That supports a large change's direction, and not its size. The other quantities are unchecked. No measured shift was compared for Ba.", "limits": "There is no silicon channel, gate metal or fixed charge, and the layer was put at the interface by hand. The potentials have no explicit long-range electrostatics. PET-MAD's energies favour large dipoles more than r²SCAN's do, so it probably exaggerates differences between layers. The slab's free faces can set its gap. The melt's height is fixed by an assumed volume for each oxide, which the added thickness mostly repeats.", "note": "This is one small glass. Its step scatters from glass to glass by 0.6 to 1.2 V, depending on the layer, so only the mean of many is a prediction. A state's shares are as the DFT code divides it among the atoms, and another division would give other shares.", "zero_of_the_shifts": "The blank only adds HfO₂ to HfO₂, which should shift nothing, yet its vacuum step lies 0.26 ± 0.05 V from that of the stack with no layer, for an unknown cause. So the zero of these shifts is unsure by about that much, and those from the blank were mostly more negative than the measured ones.", "threshold_shift_of_all_cells_V": {"mean": -1.314, "standard_error": 0.082, "cells": 126, "mean_from_the_stack_with_no_layer": -1.048}, "r2SCAN": {"vacuum_step_hafnia_less_silica_eV": -1.157, "slab_gap_eV": 3.78, "highest_filled_state_shares": {"O": 0.93, "Si": 0.04, "Hf": 0.0, "Ba": 0.03, "Mg": 0.0}, "lowest_empty_state_shares": {"O": 0.4, "Si": 0.0, "Hf": 0.6, "Ba": 0.0, "Mg": 0.0}, "threshold_shift_V": -0.182, "largest_force_left_eV_per_angstrom": 0.108, "dopants": {"Ba": {"effective_coordination_number": 5.51, "oxygen_bond_angstrom": 2.711, "share_of_its_oxygens_on_Si": 0.71, "share_of_its_oxygens_on_Hf": 0.32}, "Mg": {"effective_coordination_number": 4.07, "oxygen_bond_angstrom": 2.005, "share_of_its_oxygens_on_Si": 0.75, "share_of_its_oxygens_on_Hf": 0.38}}, "Si_O_Si_bridges": 41, "oxygens_on_one_Si": 14, "O_O_bonds": 0}, "structure_from_the_learned_potentials": {"cell_angstrom": [10.5, 10.5, 29.0], "elements": "O Si O O O O Si O O O Si O O O Si O O Si O Si O Si O O O Si O Si Si O Si Si O O O O Si O O O O O Si O O O O O Si Si Si Si O O O O O O O O Si O O Si Si Si O O Si O Si O Hf O O O Hf Hf Hf O O O Hf Hf O O O Hf Hf O O Hf O O O O Hf O O Hf Hf Hf O O O O O O Hf O Hf O O O O O Hf O Hf Hf O Hf O Hf O O O O O O Hf O Hf O O O O O Hf Hf O O O O Ba Ba Mg O Ba O O Ba O Ba Mg Ba O O O O", "tags": "1010111101100101101110101000101111011100001000010010101001000001011011002222222111221221121211111221122211222111212121212121212122112212121112111111111111111111", "positions_angstrom": [[6.806, 10.196, 10.652], [9.276, 6.598, 8.734], [1.166, 0.89, 12.822], [2.996, 5.014, 5.017], [5.705, 4.473, 12.247], [8.529, 8.365, 12.387], [9.352, 4.301, 12.476], [9.166, 0.489, 12.687], [1.563, 6.036, 6.748], [8.963, 6.54, 10.298], [10.491, 0.452, 11.682], [9.256, 2.443, 7.301], [2.486, 1.594, 8.741], [5.344, 9.729, 16.579], [8.118, 1.306, 7.19], [0.203, 9.51, 11.121], [4.252, 6.747, 11.97], [5.619, 5.34, 8.288], [2.7, 10.495, 10.946], [3.446, 0.644, 9.691], [6.856, 2.375, 11.044], [3.418, 9.474, 7.271], [1.78, 5.786, 12.825], [8.483, 7.932, 8.216], [3.412, 0.978, 15.603], [4.455, 5.193, 5.72], [5.246, 6.572, 5.357], [1.819, 4.564, 6.084], [4.582, 0.665, 16.62], [4.248, 5.209, 7.378], [2.616, 0.139, 12.579], [0.473, 3.17, 10.24], [9.76, 4.071, 10.918], [8.101, 3.455, 13.014], [0.328, 7.123, 8.68], [2.546, 3.605, 14.06], [8.687, 9.606, 13.446], [1.739, 3.568, 11.249], [0.644, 3.569, 8.589], [4.739, 2.2, 7.434], [10.146, 8.079, 6.306], [4.772, 8.794, 6.695], [8.324, 6.939, 11.72], [6.522, 4.073, 7.769], [7.016, 1.912, 6.156], [3.622, 9.763, 8.874], [6.17, 6.789, 7.816], [4.868, 1.324, 9.929], [5.922, 2.996, 6.678], [5.887, 7.631, 6.442], [6.518, 1.105, 10.038], [8.675, 8.676, 6.79], [3.895, 0.992, 12.891], [8.685, 10.321, 6.839], [0.024, 1.643, 10.533], [0.257, 4.085, 5.981], [2.465, 3.141, 6.606], [8.978, 5.856, 12.746], [2.119, 8.528, 7.124], [7.323, 1.287, 8.605], [10.026, 3.853, 7.435], [3.101, 0.407, 6.538], [5.366, 3.873, 5.418], [5.412, 5.835, 11.412], [0.922, 7.451, 7.187], [6.571, 3.105, 12.455], [5.961, 2.394, 13.739], [9.201, 5.213, 7.835], [1.69, 4.211, 12.788], [5.308, 5.367, 9.847], [3.167, 1.871, 7.286], [7.318, 8.254, 5.952], [9.773, 2.389, 22.453], [8.418, 9.393, 23.914], [3.167, 5.889, 23.924], [8.418, 5.888, 23.915], [9.786, 5.888, 22.447], [7.116, 4.136, 23.553], [9.786, 9.39, 22.445], [9.772, 4.143, 18.373], [6.772, 7.729, 18.222], [7.011, 9.321, 20.154], [1.871, 7.638, 23.554], [7.123, 7.639, 23.545], [4.213, 5.902, 20.335], [8.359, 0.653, 21.964], [5.968, 2.391, 23.982], [0.106, 2.18, 18.368], [8.113, 7.567, 19.84], [3.11, 4.131, 21.973], [1.795, 2.57, 19.498], [1.863, 0.641, 23.561], [6.611, 0.647, 18.501], [9.613, 9.186, 14.693], [4.242, 7.624, 18.396], [0.988, 5.442, 16.485], [5.555, 9.326, 18.679], [0.715, 2.389, 23.983], [5.638, 4.136, 22.169], [5.655, 2.522, 18.631], [3.063, 4.158, 19.896], [4.533, 5.889, 22.451], [0.39, 4.136, 22.171], [5.978, 5.894, 23.973], [4.223, 9.467, 20.262], [9.552, 2.288, 20.232], [3.122, 7.641, 21.969], [5.637, 0.643, 22.169], [4.521, 2.39, 22.46], [4.262, 2.346, 20.29], [2.808, 0.65, 19.814], [5.52, 6.124, 16.33], [5.979, 9.387, 23.975], [1.387, 0.438, 18.23], [5.648, 7.64, 22.157], [9.365, 0.485, 18.273], [7.116, 0.642, 23.552], [7.005, 5.866, 19.901], [4.533, 9.391, 22.453], [0.254, 9.336, 18.805], [3.159, 2.392, 23.942], [2.874, 7.586, 19.81], [8.36, 4.13, 21.965], [8.239, 4.193, 19.79], [0.726, 5.892, 23.978], [1.727, 9.392, 20.203], [3.167, 9.392, 23.925], [9.443, 7.665, 18.191], [0.389, 0.643, 22.17], [3.108, 0.653, 21.974], [5.552, 5.889, 18.249], [1.472, 7.81, 18.224], [1.865, 4.136, 23.56], [8.41, 2.391, 23.933], [4.274, 4.16, 18.32], [0.4, 7.64, 22.16], [1.775, 5.692, 19.567], [8.373, 7.641, 21.96], [8.066, 0.64, 19.895], [0.285, 6.008, 18.233], [9.506, 9.356, 20.348], [0.725, 9.386, 23.976], [7.057, 2.484, 20.125], [0.133, 2.336, 16.362], [3.308, 6.477, 14.874], [1.107, 10.494, 15.424], [4.078, 2.272, 14.248], [6.737, 6.782, 11.579], [7.803, 1.697, 15.366], [9.54, 5.951, 20.261], [6.882, 4.083, 18.159], [7.544, 7.818, 15.841], [7.237, 9.877, 14.117], [5.449, 9.291, 12.377], [0.883, 3.829, 15.406], [1.838, 7.68, 11.058], [0.125, 3.854, 13.419], [2.622, 9.181, 13.275], [5.532, 2.005, 16.586], [4.082, 0.667, 18.229]]}, "structure_after_r2SCAN": {"cell_angstrom": [10.5, 10.5, 29.0], "elements": "O Si O O O O Si O O O Si O O O Si O O Si O Si O Si O O O Si O Si Si O Si Si O O O O Si O O O O O Si O O O O O Si Si Si Si O O O O O O O O Si O O Si Si Si O O Si O Si O Hf O O O Hf Hf Hf O O O Hf Hf O O O Hf Hf O O Hf O O O O Hf O O Hf Hf Hf O O O O O O Hf O Hf O O O O O Hf O Hf Hf O Hf O Hf O O O O O O Hf O Hf O O O O O Hf Hf O O O O Ba Ba Mg O Ba O O Ba O Ba Mg Ba O O O O", "tags": "1010111101100101101110101000101111011100001000010010101001000001011011002222222111221221121211111221122211222111212121212121212122112212121112111111111111111111", "positions_angstrom": [[6.728, 10.19, 10.671], [9.276, 6.598, 8.734], [1.289, 0.892, 12.819], [2.996, 5.014, 5.017], [5.6, 4.297, 12.192], [8.435, 8.393, 12.134], [9.47, 4.338, 12.412], [9.319, 0.365, 12.833], [1.563, 6.036, 6.748], [8.849, 6.444, 10.242], [10.584, 0.434, 11.725], [9.256, 2.443, 7.301], [2.486, 1.594, 8.741], [4.87, 9.553, 16.106], [8.118, 1.306, 7.19], [0.262, 9.498, 11.135], [4.306, 6.696, 12.033], [5.619, 5.34, 8.288], [2.747, 10.536, 10.942], [3.483, 0.664, 9.681], [6.988, 2.376, 10.959], [3.418, 9.474, 7.271], [1.764, 5.789, 12.567], [8.483, 7.932, 8.216], [3.091, 1.107, 15.368], [4.455, 5.193, 5.72], [5.246, 6.572, 5.357], [1.819, 4.564, 6.084], [4.304, 0.566, 16.23], [4.248, 5.209, 7.378], [2.747, 0.154, 12.572], [0.511, 3.137, 10.207], [9.839, 4.1, 10.854], [8.149, 3.592, 12.922], [0.328, 7.123, 8.68], [2.713, 3.66, 13.842], [8.85, 9.369, 13.38], [1.839, 3.505, 11.118], [0.644, 3.569, 8.589], [4.739, 2.2, 7.434], [10.146, 8.079, 6.306], [4.772, 8.794, 6.695], [8.351, 6.878, 11.692], [6.522, 4.073, 7.769], [7.016, 1.912, 6.156], [3.622, 9.763, 8.874], [6.17, 6.789, 7.816], [4.886, 1.383, 9.898], [5.922, 2.996, 6.678], [5.887, 7.631, 6.442], [6.522, 1.1, 10.029], [8.675, 8.676, 6.79], [4.069, 0.944, 12.869], [8.685, 10.321, 6.839], [0.026, 1.634, 10.589], [0.257, 4.085, 5.981], [2.465, 3.141, 6.606], [9.185, 5.921, 12.72], [2.119, 8.528, 7.124], [7.323, 1.287, 8.605], [10.026, 3.853, 7.435], [3.101, 0.407, 6.538], [5.366, 3.873, 5.418], [5.418, 5.732, 11.458], [0.922, 7.451, 7.187], [6.67, 3.068, 12.374], [6.155, 2.244, 13.617], [9.201, 5.213, 7.835], [1.788, 4.216, 12.614], [5.33, 5.402, 9.854], [3.167, 1.871, 7.286], [7.318, 8.254, 5.952], [9.694, 2.13, 22.018], [8.34, 9.133, 23.479], [3.089, 5.629, 23.489], [8.339, 5.629, 23.48], [9.707, 5.628, 22.012], [7.038, 3.877, 23.118], [9.707, 9.131, 22.01], [9.71, 3.886, 17.982], [6.742, 7.504, 17.696], [6.903, 9.07, 19.659], [1.792, 7.379, 23.118], [7.044, 7.38, 23.11], [4.166, 5.658, 19.91], [8.281, 0.393, 21.528], [5.89, 2.132, 23.546], [0.072, 1.926, 18.008], [8.032, 7.325, 19.383], [3.031, 3.872, 21.537], [1.746, 2.342, 19.112], [1.785, 0.381, 23.126], [6.576, 0.384, 17.945], [9.871, 8.588, 14.333], [4.198, 7.316, 17.904], [1.006, 5.149, 16.198], [5.481, 9.054, 18.113], [0.637, 2.13, 23.548], [5.56, 3.877, 21.734], [5.567, 2.256, 18.212], [3.021, 3.919, 19.477], [4.455, 5.63, 22.016], [0.311, 3.877, 21.735], [5.899, 5.635, 23.538], [4.16, 9.197, 19.741], [9.466, 2.034, 19.818], [3.044, 7.382, 21.534], [5.559, 0.384, 21.734], [4.443, 2.131, 22.025], [4.208, 2.123, 19.892], [2.744, 0.404, 19.43], [5.575, 5.809, 15.87], [5.9, 9.128, 23.54], [1.346, 0.178, 17.896], [5.57, 7.381, 21.722], [9.329, 0.222, 17.865], [7.038, 0.382, 23.117], [6.944, 5.616, 19.407], [4.454, 9.131, 22.018], [0.213, 9.069, 18.44], [3.081, 2.132, 23.506], [2.854, 7.339, 19.373], [8.282, 3.871, 21.53], [8.169, 3.916, 19.357], [0.648, 5.633, 23.542], [1.656, 9.116, 19.84], [3.088, 9.133, 23.49], [9.409, 7.386, 17.777], [0.311, 0.384, 21.735], [3.03, 0.393, 21.539], [5.524, 5.618, 17.777], [1.444, 7.566, 17.825], [1.786, 3.877, 23.125], [8.331, 2.132, 23.497], [4.23, 3.919, 17.893], [0.322, 7.38, 21.725], [1.73, 5.454, 19.207], [8.294, 7.382, 21.524], [7.975, 0.359, 19.437], [0.251, 5.739, 17.889], [9.403, 9.087, 19.922], [0.647, 9.127, 23.541], [6.972, 2.185, 19.686], [0.114, 2.071, 16.035], [3.279, 6.503, 14.635], [1.085, 10.144, 15.221], [4.249, 2.337, 14.157], [6.796, 6.541, 11.79], [7.856, 1.508, 15.305], [9.458, 5.693, 19.842], [6.855, 3.776, 17.709], [7.893, 7.097, 15.4], [7.505, 9.588, 14.261], [5.582, 9.24, 12.546], [1.078, 3.497, 15.16], [1.987, 7.748, 10.942], [0.247, 3.796, 13.279], [2.733, 9.168, 13.216], [5.364, 1.815, 16.135], [4.009, 0.588, 17.873]]}, "run_times": ["melt and quench of 2 cells with the learned potential PET-MAD, 64 runs (160 atoms): 1,938 to 5,224 s each on 4 vCPUs (AMD EPYC, Intel Xeon).", "r²SCAN relaxation, 127 runs (160 atoms): 118 to 1,087 s each on 16 vCPUs (AMD EPYC, Intel Xeon).", "HSE06 single point, 4 runs (160 atoms): 480 to 941 s each on 16 vCPUs (AMD EPYC, Intel Xeon)."]}